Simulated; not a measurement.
{"conductor": "TiN (rock salt)", "boundary": "Σ37 (610)[001] symmetric tilt boundary", "disorientation_deg": 18.9, "series": ["The resistance of grain boundaries in TiN (rock salt): symmetric tilt about [001]", "The resistance of the Σ37 (610)[001] symmetric tilt boundary in cubic conductors"], "method": "Landauer transmission at zero bias between two semi-infinite perfect crystals, from plane-wave PAW DFT in our DFT code, in r²SCAN, PBEsol and LAK (the meta-GGA of Lebeda, Aschebrock and Kümmel), all on one structure. The junction's potential comes from a slab of 276 atoms, with about 15 Å or more of each crystal, k-points that span 57 Å or more, Fermi–Dirac occupations at 300 K and no search for lower electronic states. Each crystal's potential comes from a bulk run of its own. The plane waves fade out smoothly around 510 eV in r²SCAN, 480 eV in PBEsol and 570 eV in LAK. The conductance per area, G, is averaged over the electrons' energies at 300 K, with the atoms at rest, and is summed over 254 inequivalent k-points in r²SCAN, which the program refined. With G₁ and G₂ the perfect crystals' ballistic conductances, the specific resistance is 1/G − (1/G₁ + 1/G₂)/2, a formula that takes the arriving electrons' directions to be randomised. 1 fΩ m² is 10⁻¹⁵ Ω m². In r²SCAN, PBEsol and LAK we left out the program's second self-consistent run, at 300 K and on refined k-points.", "structure_found_by": "The clean boundary is flat, ordered and at 0 K. 857 trials on interatomic potentials, ranked by the learned potential PET-MAD, proposed its forms, at the crystal's own composition. r²SCAN relaxed the best in a periodic bicrystal, whose boundaries are about 13 Å apart, and this is the lowest that ended soundly, or the simplest that ties with it. It was then set between two perfect crystals at r²SCAN's lattice, which were held at the offset of that bicrystal's grains, and r²SCAN relaxed the 19 Å between them again, in a slab with about 7 Å or more of each.", "tests": "On 15 ordered grain boundaries in 11 conductors, 25 Å of each crystal in the slab changed the resistance by at most 0.5%. Relaxing a region about 10 Å thicker around each of those boundaries changed its resistance by at most 2%. As a second code, SIESTA with TBtrans repeated 200 of our smaller ordered boundaries in PBEsol, on the same structures and by the same formula. Of those, 95 had a guest, and 183 were drawn at random. It gave no result on 2 more. Our DFT code's whole resistance differed from SIESTA's by a median 1.3%, and by at most 20%.", "lab_check": "We found no usable measurement of the resistance of a boundary or fault in such a compound. On elemental metals' clean boundaries this method missed its lab check, as in earlier studies, since real polycrystals resisted up to several times as much.", "doubts": ["Some of these results are doubtful; see the notes after them."], "results": {"r²SCAN": {"specific_resistance_fOhm_m2": 1.63, "conductance_per_fOhm_m2": 0.4008, "perfect_crystal's_ballistic_conductance_per_fOhm_m2": 1.15, "percent_of_channels_reflected": 65.1, "program's_estimate_of_the_k_sum's_error_in_the_conductance_percent": 0.9}, "PBEsol": {"specific_resistance_fOhm_m2": 1.6, "conductance_per_fOhm_m2": 0.4041, "perfect_crystal's_ballistic_conductance_per_fOhm_m2": 1.15, "percent_of_channels_reflected": 64.7, "program's_estimate_of_the_k_sum's_error_in_the_conductance_percent": 0.9}, "LAK": {"specific_resistance_fOhm_m2": 1.62, "conductance_per_fOhm_m2": 0.4017, "perfect_crystal's_ballistic_conductance_per_fOhm_m2": 1.15, "percent_of_channels_reflected": 65.2, "program's_estimate_of_the_k_sum's_error_in_the_conductance_percent": 0.8}}, "range_across_methods_as_percent_of_their_mean": 1.4, "resistivity_that_one_such_boundary_across_a_line_every_10_nm_would_add_uOhm_cm": {"r²SCAN": 16.3, "PBEsol": 16.0, "LAK": 16.2}, "copper_calculated_likewise": {"boundary": "Σ5 (210)[001] symmetric tilt boundary", "specific_resistance_fOhm_m2": {"r²SCAN": 0.142, "PBEsol": 0.14, "LAK": 0.146}, "this_boundary's_over_that": {"r²SCAN": 11, "PBEsol": 11, "LAK": 11}}, "the_boundary": {"about": "In r²SCAN, for the clean boundary in the periodic bicrystal. A bond joins unlike atoms within 2.64 Å. An atom is disturbed if its neighbours lie, as a root mean square, over a tenth of the shortest bond from their places in either grain.", "lattice_constants_A": [4.232, 4.232, 4.232], "energy_J_m2": 2.129, "excess_volume_A3_per_A2": 1.06, "repeat's_area_A2": 54.5, "the_boundary's_plane_is": "a glide plane", "disturbed_atoms_per_nm2": 51.4, "net_bonds_missing_per_nm2": 14.7, "shortest_distances_A": {"bicrystal": {"N–N": 2.82, "N–Ti": 1.91, "Ti–Ti": 2.8}, "bulk": {"N–N": 2.99, "N–Ti": 2.12, "Ti–Ti": 2.99}}}, "its_electrons": {"method": "r²SCAN", "percent_reflected_at_0.15_eV_below_the_Fermi_level_at_it_and_0.15_eV_above": [66, 65, 64], "least_and_most_Bader_charge_e": {"between_the_crystals": {"N": [-1.86, -1.71], "Ti": [1.75, 1.9]}, "in_the_lower_crystal": {"N": -1.83, "Ti": 1.83}}}, "structure": {"repeat_in_the_plane_A": [[4.2322, 0.0, 0.0], [2.1161, 12.8717, 0.0]], "lower_crystal": {"fills_the_heights_below_A": 3.314, "vectors_A": [[-4.2322, 0.0, 0.0], [-2.1161, -12.8717, 0.0], [-2.1161, -2.0873, 0.3479]], "atoms_A": [["Ti", 2.116, 1.044, 6.271], ["N", 4.232, -0.696, 8.707]]}, "atoms_between_A": [["N", 2.116, 4.873, 3.468], ["Ti", 4.232, 4.879, 3.49], ["N", 4.232, 2.78, 3.806], ["Ti", 2.116, 2.795, 3.821], ["N", 2.116, 0.69, 4.168], ["Ti", 4.232, 0.689, 4.18], ["N", 2.116, 11.473, 4.533], ["Ti", 4.232, 11.458, 4.516], ["N", 4.232, 9.393, 4.902], ["Ti", 2.116, 9.381, 4.879], ["N", 2.116, 7.312, 5.245], ["Ti", 4.232, 7.313, 5.206], ["N", 4.232, 5.225, 5.571], ["Ti", 2.116, 5.233, 5.545], ["N", 2.116, 3.128, 5.891], ["Ti", 4.232, 3.126, 5.876], ["N", 4.232, 1.034, 6.225], ["Ti", 2.116, 1.03, 6.252], ["Ti", 2.116, 11.821, 6.617], ["N", 4.232, 11.815, 6.596], ["N", 2.116, 9.737, 6.981], ["Ti", 4.232, 9.744, 7.01], ["Ti", 2.116, 7.654, 7.334], ["N", 4.232, 7.66, 7.334], ["N", 2.116, 5.571, 7.634], ["Ti", 4.232, 5.572, 7.661], ["N", 4.232, 3.467, 7.949], ["Ti", 2.116, 3.487, 7.968], ["Ti", 4.232, 1.384, 8.266], ["N", 2.116, 1.373, 8.316], ["Ti", 4.232, 12.14, 8.674], ["N", 2.116, 12.164, 8.706], ["Ti", 2.116, 10.06, 9.076], ["N", 4.232, 10.099, 9.105], ["Ti", 4.232, 8.039, 9.456], ["N", 2.116, 8.034, 9.473], ["Ti", 2.116, 5.969, 9.695], ["N", 4.232, 5.931, 9.722], ["N", 2.116, 3.786, 9.983], ["Ti", 4.232, 3.705, 10.043], ["Ti", 2.116, 1.621, 10.281], ["N", 4.232, 1.688, 10.39], ["Ti", 2.116, 12.523, 10.662], ["N", 4.232, 12.534, 10.838], ["Ti", 4.232, 10.479, 11.082], ["N", 2.116, 10.491, 11.232], ["Ti", 2.116, 8.407, 11.577], ["N", 4.232, 8.447, 11.691], ["Ti", 4.232, 6.347, 11.78], ["N", 2.116, 6.3, 11.835], ["Ti", 2.116, 4.315, 11.934], ["N", 4.232, 4.189, 11.937], ["N", 2.116, 4.189, 13.844], ["Ti", 4.232, 4.315, 13.847], ["N", 4.232, 6.3, 13.947], ["Ti", 2.116, 6.347, 14.002], ["N", 2.116, 8.447, 14.091], ["Ti", 4.232, 8.407, 14.205], ["N", 4.232, 10.491, 14.549], ["Ti", 2.116, 10.479, 14.7], ["N", 2.116, 12.534, 14.944], ["Ti", 4.232, 12.523, 15.119], ["N", 2.116, 1.688, 15.392], ["Ti", 4.232, 1.621, 15.501], ["Ti", 2.116, 3.705, 15.739], ["N", 4.232, 3.786, 15.799], ["N", 2.116, 5.931, 16.06], ["Ti", 4.232, 5.969, 16.087], ["N", 4.232, 8.034, 16.308], ["Ti", 2.116, 8.039, 16.326], ["N", 2.116, 10.099, 16.676], ["Ti", 4.232, 10.06, 16.705], ["N", 4.232, 12.164, 17.076], ["Ti", 2.116, 12.14, 17.107], ["N", 4.232, 1.373, 17.466], ["Ti", 2.116, 1.384, 17.516], ["Ti", 4.232, 3.487, 17.813], ["N", 2.116, 3.467, 17.832], ["Ti", 2.116, 5.572, 18.121], ["N", 4.232, 5.571, 18.148], ["N", 2.116, 7.66, 18.447], ["Ti", 4.232, 7.654, 18.448], ["Ti", 2.116, 9.744, 18.772], ["N", 4.232, 9.737, 18.801], ["N", 2.116, 11.815, 19.185], ["Ti", 4.232, 11.821, 19.164], ["N", 2.116, 1.034, 19.557], ["Ti", 4.232, 1.03, 19.53], ["N", 4.232, 3.128, 19.891], ["Ti", 2.116, 3.126, 19.905], ["N", 2.116, 5.225, 20.211], ["Ti", 4.232, 5.233, 20.236], ["N", 4.232, 7.312, 20.537], ["Ti", 2.116, 7.313, 20.575], ["N", 2.116, 9.393, 20.879], ["Ti", 4.232, 9.381, 20.902], ["N", 4.232, 11.473, 21.249], ["Ti", 2.116, 11.458, 21.265], ["N", 4.232, 0.69, 21.613], ["Ti", 2.116, 0.689, 21.601], ["N", 2.116, 2.78, 21.976], ["Ti", 4.232, 2.795, 21.96], ["N", 4.232, 4.873, 22.314], ["Ti", 2.116, 4.879, 22.291]], "upper_crystal": {"fills_the_heights_above_A": 22.467, "vectors_A": [[4.2322, 0.0, 0.0], [2.1161, 12.8717, 0.0], [2.1161, 2.0873, 0.3479]], "atoms_A": [["Ti", 4.232, 11.828, 19.162], ["N", 2.116, 13.567, 21.597]]}}, "notes_on_the_results": {"doubts": ["In the transmission's longer slab r²SCAN leaves a force of 0.21 eV/Å on a relaxed atom."]}, "run_times": ["r²SCAN relaxation between two leads, in our DFT code (184 atoms): 141 s on 32 vCPUs (AMD EPYC).", "r²SCAN transmission in our DFT code (276 atoms): 139 s on one H100.", "PBEsol transmission in our DFT code (276 atoms): 127 s on one H100.", "LAK transmission in our DFT code (276 atoms): 170 s on one H100."]}